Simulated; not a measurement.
{"formula": "CsCdBr3", "space_group": "P6_3/mmc", "property": "second-order optical susceptibility", "method": {"name": "the symmetry of the structure as r²SCAN+rVV10 relaxed it, within 0.03 Å", "program": "dft", "known_error": "It is exact for that structure, but the relaxation can lose a weak distortion, and can't find one that the starting structure's symmetry forbids."}, "notes": ["The remaining notes are on the crystal's structure and ground state.", "The gap of a halide in r²SCAN+rVV10 is typically 25 to 35% too narrow, by our tests."], "values": {"powder_d_pm_per_V": 0.0, "largest_d_with_pump_and_harmonic_polarised_alike_pm_per_V": 0.0}, "structure": {"cell": {"a": 7.637, "c": 6.656}, "sites": [["Cs", "2c", "1/3", "2/3", 0.25], ["Cd", "2a", 0, 0, 0], ["Br", "6h", 0.8321, 0.6642, 0.25]], "relaxed_in": "r²SCAN+rVV10", "starting_structure": "a measured one from the Crystallography Open Database"}, "ground_state": {"method": "r²SCAN+rVV10", "program": "dft", "energy_above_hull_meV_per_atom": 0, "magnetic_order": "none"}, "notes_on_the_results": {"notes": ["It is zero, since the crystal has an inversion centre.", "The remaining notes are on the crystal's structure and ground state.", "The crystal's relaxation began in space group P6_3mc with 10 atoms in the primitive cell, and ended within 0.03 Å of the higher symmetry of space group P6_3/mmc."]}}